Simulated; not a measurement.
{"formula": "Ra3Zr2S7", "space_group": "I4/mmm", "property": "relaxed structure and formation energy", "method": {"name": "r²SCAN+rVV10", "program": "dft", "known_error": "On compounds with a large volume per atom in our tests, it missed measured formation enthalpies by 0.06 eV per atom and volumes by 1.7% on average."}, "notes": ["A learned potential took the relaxation's first steps, and DFT finished it. No distortion of lower symmetry was looked for, except any that an order of spins or orbitals brings, so the crystal may be unstable against one.", "The values with spin–orbit coupling rest on a further run, with no atom moved. All the others leave it out.", "The hull is built from a list of measured and predicted phases of these elements, in the same method. Most of those were relaxed by a learned potential and then loosely by DFT, which in a few left the potential's cell as it was.", "In our tests the cohesive energies of 22 transition metals missed by 0.4 eV per atom on average, and a compound carries its elements' errors in proportion.", "A label such as Ra1 counts that element's sites, in the structure's order.", "The formation energy is relative to bcc Ra, ω-Zr (lower in r²SCAN+rVV10 than its usual form) and orthorhombic S₈.", "Nearly all the compounds of Ra from which the hull is built are copies of like elements' compounds, so a missing competing phase is likelier than usual.", "Radium has no stable isotope, so this crystal is radioactive."], "caution": "Some of these results are doubtful; see the notes after them.", "structure": {"cell": {"a": 5.023, "c": 26.119}, "sites": [["Ra", "2a", 0, 0, 0], ["Ra", "4e", 0, 0, 0.1816], ["Zr", "4e", 0, 0, 0.4014], ["S", "2b", 0, 0, 0.5], ["S", "4e", 0, 0, 0.3043], ["S", "8g", 0, 0.5, 0.0952]], "relaxed_in": "r²SCAN+rVV10", "before_relaxation": {"source": "a guess, made by putting other elements into another crystal's structure, with its cell estimated from like compounds, by learned potentials and a fit to DFT's volumes", "space_group": "I4/mmm", "cell": {"a": 5.055, "c": 26.195}, "sites": [["Ra", "2a", 0, 0, 0], ["Ra", "4e", 0, 0, 0.1806], ["Zr", "4e", 0, 0, 0.4014], ["S", "2b", 0, 0, 0.5], ["S", "4e", 0, 0, 0.3046], ["S", "8g", 0, 0.5, 0.0959]]}}, "values": {"formation_energy_eV_per_atom": -2.182, "energy_above_hull_meV_per_atom": 0, "cohesive_energy_eV_per_atom": 5.39, "band_gap_eV": 0.9, "gap_is_direct": false, "least_direct_gap_eV": 1.13, "density_g_per_cm3": 5.47, "volume_Å3_per_atom": 27.46, "magnetic_order": "none", "formation_energy_with_spin_orbit_eV_per_atom": -2.179, "band_gap_with_spin_orbit_eV": 0.9, "least_direct_gap_with_spin_orbit_eV": 1.06, "dimensions_of_bonding": 3, "is_polar": false, "nearest_neighbours_Å": {"Zr–S": 2.51, "Ra–S": 3.2}, "neighbours": {"Ra1": "12 S (8 at 3.53 and 4 at 3.55 Å) [RaS₁₂ cuboctahedron]", "Ra2": "9 S (1 at 3.20, 4 at 3.38 and 4 at 3.57 Å)", "Zr": "6 S (4 at 2.51, 1 at 2.54 and 1 at 2.58 Å) [ZrS₆ octahedron]", "S1": "2 Zr at 2.58 Å (180° apart) and 4 Ra at 3.55 Å", "S2": "1 Zr at 2.54 Å and 5 Ra (1 at 3.20 and 4 at 3.57 Å)", "S3": "2 Zr at 2.51 Å (176° apart) and 4 Ra (2 at 3.38 and 2 at 3.53 Å)"}, "lowest_mixture_of_other_formulas": [{"formula": "Ra4Zr3S10", "space_group": "I4/mmm", "share_of_atoms": 0.708, "formation_energy_eV_per_atom": -2.167, "structure_is_by_analogy": true}, {"formula": "Ra2ZrS4", "space_group": "I4/mmm", "share_of_atoms": 0.292, "formation_energy_eV_per_atom": -2.208, "structure_is_by_analogy": true}], "energy_above_that_mixture_meV_per_atom": -3}, "notes_on_the_results": {"notes": ["Through its 12 S, Ra1 shares faces with 6 Ra and 8 Zr, and corners with 12 Ra. Through its 9 S, Ra2 shares faces with 5 Ra and 4 Zr, edges with 4 Ra, and corners with 8 Ra and 1 Zr. Through its 6 S, Zr shares faces with 8 Ra, and corners with 1 Ra and 5 Zr (Zr–S–Zr 176 to 180°).", "Another structure of this formula, one built by analogy with a form of Ba₃Zr₂S₇, in space group P4_2/mnm, is level with the crystal, and has nearly the same volume.", "The relaxed crystal is itself among the listed phases, one built by analogy with a form of Ba₃Zr₂S₇.", "No moments survive from a start with parallel spins.", "The band gap is indirect, from the zone-boundary point k = (0.5, 0.5, 0) to Γ. The least direct gap lies at Γ. Here k is in the reciprocal axes of the conventional cell.", "At its size, the gap in r²SCAN+rVV10 is typically 20 to 40% too narrow, by our tests, and can be under half the real one."]}, "run_times": {"relaxation_and_ground_state": ["The learned potential PET-MAD, first guess at the structure, which DFT may not use (12 atoms): 12 s on 4 vCPUs (AMD EPYC).", "r²SCAN+rVV10 single point, 4 runs (12 atoms): from 34 s (49 k-points) to 81 s (25 k-points, spin-polarised) on 4 vCPUs (Intel Xeon), summing to 4.1 min.", "r²SCAN+rVV10 relaxation (12 atoms, 64 k-points, 6 steps): 72 s on 16 vCPUs (Intel Xeon).", "r²SCAN+rVV10 single point with band energies (12 atoms, 72 k-points, bands at 56 k-points): 8 s on 16 vCPUs (AMD EPYC).", "r²SCAN+rVV10 single point with band energies (12 atoms, 72 k-points, bands at 20 k-points): 46 s on 4 vCPUs (Intel Xeon).", "r²SCAN+rVV10+SOC single point with band energies (12 atoms, 49 k-points, bands at 8 k-points): 30 s on 16 vCPUs (AMD EPYC).", "Together these used 50 vCPU-minutes."]}}